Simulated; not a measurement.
{"formula": "AuHfN", "space_group": "R-3m", "property": "electric field gradients and quadrupole couplings", "method": {"name": "r²SCAN", "program": "dft", "known_error": "These runs use's own PAW data, which differ from the ground state's."}, "notes": ["The gradients are for atoms at rest. Vzz is the tensor's principal value of largest size. A coupling is the size of eQVzz/h, for the isotope's tabulated quadrupole moment Q (Stone, IAEA, INDC(NDS)-0833, 2021).", "Spin–orbit coupling is left out, which can move the gradients at and beside Au and Hf. In our tests it moved some heavy elements' by next to nothing, and Bi's in Bi₂Se₃ by over half."], "caution": "Some of these results are doubtful; see the notes after them.", "structure": {"cell": {"a": 3.543, "c": 27.036}, "sites": [["Au", "6c", 0, 0, 0.129], ["Hf", "6c", 0, 0, 0.2846], ["N", "6c", 0, 0, 0.366]], "relaxed_in": "r²SCAN", "starting_structure": "a calculated one from the Alexandria database"}, "values": {"sites": {"Au": {"Vzz_1e21_V_per_m2": -10.4, "asymmetry": 0.0, "Vzz_axis": "along c", "isotope": "197Au", "quadrupole_coupling_size_MHz": 138, "highest_NQR_line_MHz": 69.0}, "Hf": {"Vzz_1e21_V_per_m2": 18.1, "asymmetry": 0.0, "isotope": "177Hf", "quadrupole_coupling_size_MHz": 1475, "highest_NQR_line_MHz": 316}, "N": {"Vzz_1e21_V_per_m2": 0.34, "asymmetry": 0.0, "isotope": "14N", "quadrupole_coupling_size_MHz": 0.166, "highest_NQR_line_MHz": 0.124}}}, "ground_state": {"method": "r²SCAN", "program": "dft", "energy_above_hull_meV_per_atom": 57, "magnetic_order": "none"}, "notes_on_the_results": {"notes": ["By Löwdin's projections in the DFT code, Au's d orbitals hold 9.73 electrons, and dxy + dx²−y² − (dxz + dyz)/2 − dz² is +0.03, with z along the axis of Vzz. These counts move charge from anions to cations, so they compare only between sites with like neighbours, and to about 0.03 electron. A positive imbalance makes Vzz more positive, but uneven p orbitals, which aren't counted, often outweigh it.", "The gradient at Au is less sure than the known error says. Those of linear gold(I) were 11 to 38% too small, and those of square-planar gold(III) up to 1.9 mm/s off, most of all where the measured one is near zero.", "At Hf and N, a coarser mesh of k-points may change the gradient by up to a quarter, or by 0.04 × 10²¹ V/m² where it is small.", "The remaining notes are on the crystal's structure and ground state.", "The ground state's bands, in r²SCAN, touch or overlap only slightly, and that functional can close a real gap."]}, "run_times": {"this_property": ["r²SCAN single point with electric field gradients (6 atoms, 4,563 k-points): 66 s on 4 vCPUs (Intel Xeon).", "r²SCAN single point with electric field gradients on a coarser k-mesh as a check (6 atoms, 2,700 k-points): 44 s on 4 vCPUs (Intel Xeon).", "r²SCAN single point (6 atoms, 432 k-points): 12 s on 4 vCPUs (Intel Xeon).", "Together these used 8.1 vCPU-minutes."]}}